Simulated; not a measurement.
{"formula": "Mn2As", "space_group": "P4/nmm", "property": "relaxed structure and formation energy", "method": {"name": "r²SCAN", "program": "dft", "known_error": "On magnetic metals in our tests, it missed measured formation enthalpies by 0.08 eV per atom and volumes by 2% on average. Its competing phases and elements may have used any of our builds. Put on one zero, their energies agreed within 0.13 meV per atom in nine of ten, but about one magnetic run in fifty ended in another state."}, "notes": ["A learned potential took the relaxation's first steps, and DFT finished it. No distortion of lower symmetry was looked for, except any that an order of spins or orbitals brings, so the crystal may be unstable against one.", "The hull is built from a list of measured and predicted phases of these elements, in the same method. Most of those were relaxed by a learned potential and then loosely by DFT, which in a few left the potential's cell as it was.", "In our tests the cohesive energies of 22 transition metals missed by 0.4 eV per atom on average, and a compound carries its elements' errors in proportion.", "The states at the Fermi level are averaged over about 0.1 eV.", "A label such as Mn1 counts that element's sites, in the structure's order.", "The formation energy is relative to antiferromagnetic δ-Mn (lower in r²SCAN than its usual form) and black As (not its usual form).", "r²SCAN can give a metal moments that are too large, or that the real one lacks, and can choose the wrong order.", "r²SCAN's large moments on Mn made several metals' volumes over 5% too large in our tests."], "caution": "Some of these results are doubtful; see the notes after them.", "structure": {"origin_choice": 2, "cell": {"a": 3.868, "c": 6.292}, "sites": [["Mn", "2a", 0.75, 0.25, 0], ["Mn", "2c", 0.25, 0.25, 0.328], ["As", "2c", 0.25, 0.25, 0.7322]], "relaxed_in": "r²SCAN", "before_relaxation": {"source": "a measured one from the Crystallography Open Database", "space_group": "P4/nmm", "origin_choice": 2, "cell": {"a": 3.769, "c": 6.278}, "sites": [["Mn", "2a", 0.75, 0.25, 0], ["Mn", "2c", 0.25, 0.25, 0.33], ["As", "2c", 0.25, 0.25, 0.735]]}}, "values": {"formation_energy_eV_per_atom": -0.364, "energy_above_hull_meV_per_atom": 0, "cohesive_energy_eV_per_atom": 3.47, "band_gap_eV": 0.0, "states_at_fermi_level_per_eV_per_atom": 0.42, "unenhanced_sommerfeld_coefficient_mJ_per_K2_per_mol_of_atoms": 0.99, "density_g_per_cm3": 6.52, "volume_Å3_per_atom": 15.69, "magnetic_order": "antiferromagnetic", "kind_of_order_is_decided_in_this_method": false, "net_moment_μB_per_formula_unit": 0.0, "dimensions_of_bonding": 3, "is_polar": false, "nearest_neighbours_Å": {"Mn–As": 2.54}, "neighbours": {"Mn1": "4 As at 2.56 Å and 8 Mn (4 at 2.74 and 4 at 2.83 Å) [MnAs₄ tetrahedron, angles 98 to 116°]", "Mn2": "5 As (1 at 2.54 and 4 at 2.76 Å) and 4 Mn at 2.83 Å", "As": "9 Mn (1 at 2.54, 4 at 2.56 and 4 at 2.76 Å)"}, "lowest_mixture_of_other_formulas": [{"formula": "Mn3As2", "space_group": "Ibam", "share_of_atoms": 0.556, "formation_energy_eV_per_atom": -0.43, "structure_is_from": "our own calculations"}, {"formula": "Mn3As", "space_group": "Cmcm", "share_of_atoms": 0.444, "formation_energy_eV_per_atom": -0.275, "structure_is_from": "the Materials Project"}], "energy_above_that_mixture_meV_per_atom": -3}, "measured": ["Measured at an unlisted temperature: a = 3.769 Å and c = 6.278 Å (Zeitschrift für Kristallographie 171, 23, 1985; COD 9008324). The relaxed volume is 5.6% larger. In the measured cell, the relaxed fractional coordinates put every atom within 0.02 Å of its measured place.", "The measured magnetic order is antiferromagnetic (quoted by Karigerasi et al., arXiv:2008.01776, 2020).", "The measured direction of the moments is in the basal plane (quoted by Karigerasi et al., arXiv:2008.01776, 2020).", "A real order can be non-collinear, or repeat over a longer distance than any of the few arrangements that are calculated.", "Measured: volume 14.86 Å³/atom (diffraction)."], "notes_on_the_results": {"notes": ["Its volume ends 6% larger than in the measured structure from which it began, which is beyond the usual error.", "Through its 4 As, Mn1 shares edges with 8 Mn, and corners with 16 Mn (Mn–As–Mn 98 to 131°). Through its 5 As, Mn2 shares edges with 12 Mn, and corners with 16 Mn (Mn–As–Mn 128 to 164°).", "Another structure of this formula, one built by analogy with a form of Mn₂P, in space group P-62m, lies 40 meV per atom above the crystal.", "The relaxed crystal is itself among the listed phases, one from the Materials Project, and the Materials Project or the COD lists a sample in its space group.", "The magnetic order is undecided, since the lowest states are too close to rank with confidence."]}, "run_times": {"relaxation_and_ground_state": ["r²SCAN single point, 11 runs (spin-polarised): from 5 s (6 atoms, 486 k-points, light settings) to 19 s (12 atoms, 256 k-points, light settings) on 4 vCPUs (AMD EPYC), summing to 96 s.", "r²SCAN single point, 8 runs (12 atoms, spin-polarised): from 6 s to 12 s (both of those: 256 k-points, light settings) on 16 vCPUs, summing to 57 s.", "r²SCAN relaxation (6 atoms, 432 k-points, spin-polarised, 10 steps): 16 s on 4 vCPUs (AMD EPYC).", "r²SCAN relaxation, 3 runs (spin-polarised): from 5 s (6 atoms, 384 k-points, 5 steps) to 11 s (12 atoms, 192 k-points, 6 steps) on 16 vCPUs (AMD EPYC), summing to 23 s.", "r²SCAN single point with band energies (12 atoms, 484 k-points, bands at 126 k-points, spin-polarised): 65 s on 16 vCPUs (Intel Xeon).", "Together these used 46 vCPU-minutes."]}}